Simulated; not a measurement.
{"formula": "Nd4N2Te3", "space_group": "Pnma", "property": "orbital make-up of the electronic states", "method": {"name": "r²SCAN+rVV10, with Löwdin's projections of the states", "program": "our DFT code", "known_error": "In our tests on 61 crystals, our DFT code and VASP agreed within 0.05 eV on a centre and 1 point on a share nine times in ten, but another choice of orbitals often changes a share by 10 to 60% of itself, and typically moves a centre by 0.1 eV, or by 0.3 for an early metal's d and 0.7 for a metal's p."}, "notes": ["Our DFT code projects the states on free atoms' orbitals, made orthogonal by Löwdin's method, and our own script averages over energy, so counts and shares are approximate.", "A shell's centre is the mean energy of the middle 80% of its filled states, over all its element's atoms, and its marks are the means around their 10% and 90% points. Its count includes its share of the bonds, so a formally empty shell has one too.", "What a shell has below the lowest energy that is counted, as in the 2s bands of N, O and F, is left out, so its count can be short.", "Energies are from the valence-band top, and states are counted down to −12 eV, or −17 for Te 5s. A shell may have gaps between its marks, so its centre is a mean and needn't be a level. Weight in a distant band can pull a mark far out, and the centre too.", "The shares of the highest filled and the lowest empty state are means over any states that are degenerate with them. Those within 0.3 eV can differ, since a flatter band nearby can outweigh that state.", "The rest of the states lies in shells that aren't named, such as most elements' outer s, or in no orbital, as between the atoms. Most metals' empty p shells aren't projected on, so their neighbours' counts and shares take in part of that weight.", "The d shell of Nd is wide enough to take in part of the neighbours' states, so its weight in the filled states can be too high.", "These states are calculated without spin–orbit coupling, which would split Te 5p.", "The remaining notes are on the crystal's structure and ground state.", "Nd is calculated as trivalent, with its 4f electrons held in the core, so their moment and levels are left out. Its PAW file is pslibrary's, regenerated with an added f projector that was set by agreement with VASP.", "Without spin–orbit coupling, a narrow gap in r²SCAN+rVV10 of a compound of Sb, Te, Hg or Tl can be too wide as well as too narrow.", "The ground state's values with spin–orbit coupling are our DFT code's without it, plus the changes that VASP finds in r²SCAN, since our DFT code can't add it with our PAW files that hold 4f electrons in the core."], "caution": "The crystal's structure or ground state is in some doubt; see the notes after the results.", "values": {"filled_shells": {"Nd 5d": {"electrons_per_atom": 1.7, "centre_eV": -2.72, "lower_mark_eV": -6.0, "upper_mark_eV": -1.5}, "N 2p": {"electrons_per_atom": 4.0, "centre_eV": -2.39, "lower_mark_eV": -3.3, "upper_mark_eV": -1.4}, "Te 5s": {"electrons_per_atom": 1.7, "centre_eV": -10.83, "lower_mark_eV": -11.2, "upper_mark_eV": -10.1}, "Te 5p": {"electrons_per_atom": 4.6, "centre_eV": -2.43, "lower_mark_eV": -3.8, "upper_mark_eV": -1.0}}, "shares_within_0.3_eV_of_the_valence_band_top_percent": {"Te 5p": 77, "Nd 5d": 12, "N 2p": 7, "the rest": 3}, "shares_within_0.3_eV_of_the_conduction_band_bottom_percent": {"Nd 5d": 78, "Te 5p": 7, "N 2p": 3, "Te 5s": 1, "the rest": 11}, "shares_of_the_highest_filled_state_percent": {"Te 5p": 77, "Nd 5d": 11, "N 2p": 8, "the rest": 4}, "shares_of_the_lowest_empty_state_percent": {"Nd 5d": 80, "N 2p": 4, "Te 5p": 4, "Te 5s": 1, "the rest": 11}}, "structure": {"cell": {"a": 7.368, "b": 11.729, "c": 11.341}, "sites": [["Nd", "4c", 0.0916, 0.25, 0.1592], ["Nd", "4c", 0.2281, 0.25, 0.5308], ["Nd", "8d", 0.1462, 0.0496, 0.89], ["N", "8d", 0.0532, 0.622, 0.9674], ["Te", "4c", 0.4158, 0.25, 0.775], ["Te", "8d", 0.0657, 0.5792, 0.6357]], "relaxed_in": "r²SCAN+rVV10", "starting_structure": "a calculated one from the Materials Project"}, "ground_state": {"method": "r²SCAN+rVV10", "program": "our DFT code", "energy_above_hull_meV_per_atom": 0, "magnetic_order_without_4f_moments": "none"}, "notes_on_the_results": {"notes": ["The remaining notes are on the crystal's structure and ground state.", "Learned potentials relaxed some other structures of this formula and put them higher, and DFT didn't calculate them, so one may still be lower."]}, "run_times": {"this_property": ["Our DFT code, r²SCAN+rVV10 single point with density of states (36 atoms, 36 k-points, 200-point k-mesh for the density of states): 2.5 min on 16 vCPUs (AMD EPYC)."]}}